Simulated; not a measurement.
{"formula": "CdSeO3·H2O", "space_group": "Pnma", "property": "relaxed structure and formation energy", "method": {"name": "r²SCAN+rVV10", "program": "dft", "known_error": "On layered crystals in our tests, it missed measured formation enthalpies by 0.08 eV per atom and volumes by 1.9% on average. Its competing phases and elements may have used one too. Put on one zero, their energies agreed within 0.13 meV per atom in nine of ten, but about one magnetic run in fifty ended in another state."}, "notes": ["A learned potential took the relaxation's first steps, and DFT finished it. No distortion of lower symmetry was looked for, except any that an order of spins or orbitals brings, so the crystal may be unstable against one.", "The hull is built from a list of measured and predicted phases of these elements, in the same method. Most of those were relaxed by a learned potential and then loosely by DFT, which in a few left the potential's cell as it was.", "The formation energy leaves out zero-point energy, which matters with so much hydrogen.", "A label such as O1 counts that element's sites, in the structure's order.", "The formation energy is relative to hcp Cd, H₂ molecules, trigonal Se and O₂ molecules.", "Our list of phases has no other structure of this formula, so none was compared.", "The gap in r²SCAN+rVV10 is typically 20 to 30% too narrow, by our tests."], "values": {"formation_energy_eV_per_atom": -1.121, "energy_above_hull_meV_per_atom": 11, "cohesive_energy_eV_per_atom": 3.63, "band_gap_eV": 4.5, "gap_is_direct": false, "least_direct_gap_eV": 4.56, "density_g_per_cm3": 4.52, "volume_Å3_per_atom": 11.82, "magnetic_order": "none", "dimensions_of_bonding": 2, "is_polar": false, "nearest_neighbours_Å": {"H–O": 0.98, "Se–O": 1.66, "Cd–O": 2.25}, "neighbours": {"Cd": "6 O at 2.25 to 2.37 Å [CdO₆ octahedron, angles 66 to 99°]", "H": "1 O at 0.98 Å, facing 1 O at 1.88 Å (O–H···O 154°)", "Se": "3 O (1 at 1.66 and 2 at 1.73 Å) [SeO₃ trigonal pyramid]", "O1": "2 H at 0.98 Å (104° apart) and 1 Cd at 2.30 Å", "O2": "1 Se at 1.66 Å and 1 Cd at 2.28 Å (Se–O–Cd 150°)", "O3": "1 Se at 1.73 Å and 2 Cd at 2.25 and 2.37 Å"}, "shortest_distances_of_other_pairs_Å": {"Cd–Cd": 3.91}, "lowest_mixture_of_other_formulas": [{"formula": "CdSeO3", "space_group": "Pnma", "share_of_atoms": 0.625, "formation_energy_eV_per_atom": -1.171, "structure_is_from": "the Materials Project"}, {"formula": "H2O", "space_group": "R-3", "share_of_atoms": 0.375, "formation_energy_eV_per_atom": -1.067, "structure_is_from": "the Materials Project"}], "energy_above_that_mixture_meV_per_atom": 11}, "measured": ["Measured at an unlisted temperature: a = 13.180 Å, b = 5.890 Å and c = 5.056 Å (Bäumer et al., Acta Crystallographica C, 1998; COD 2007038). The relaxed volume is 3.6% smaller. In the measured cell, the relaxed fractional coordinates put every atom within 0.13 Å of its measured place.", "Measured on CdSeO3(H2O) (orthorhombic): density 4.355 g/cm³ (calculated from X-ray cell).", "Measured: volume 12.27 Å³/atom (293 K, diffraction)."], "structure": {"cell": {"a": 12.859, "b": 5.878, "c": 5.004}, "sites": [["Cd", "4c", 0.226, 0.25, 0.0964], ["H", "8d", 0.1072, 0.1187, 0.5431], ["Se", "4c", 0.4123, 0.25, 0.5056], ["O", "4c", 0.1009, 0.25, 0.4238], ["O", "4c", 0.3651, 0.25, 0.8145], ["O", "8d", 0.1551, 0.5314, 0.8507]], "relaxed_in": "r²SCAN+rVV10", "before_relaxation": {"source": "a measured one from the Crystallography Open Database", "space_group": "Pnma", "cell": {"a": 13.18, "b": 5.89, "c": 5.056}, "sites": [["Cd", "4c", 0.2281, 0.25, 0.0977], ["H", "8d", 0.111, 0.137, 0.537], ["Se", "4c", 0.4064, 0.25, 0.5116], ["O", "4c", 0.102, 0.25, 0.4154], ["O", "4c", 0.3643, 0.25, 0.8187], ["O", "8d", 0.159, 0.533, 0.8614]]}}, "notes_on_the_results": {"notes": ["Through its 6 O, Cd shares an edge with 1 Se, and corners with 4 Cd (Cd–O–Cd 116°) and 3 Se. Through its 3 O, Se shares an edge with 1 Cd, and corners with 3 Cd.", "The strongest bonds, judged by their lengths, form layers, and the shortest contact between those is H–H at 3.12 Å. Between atoms other than H it is Se–O at 3.24 Å.", "The relaxed crystal is itself among the listed phases, one from the Materials Project, and the Materials Project or the COD lists a sample in its space group.", "No moments survive from a start with parallel spins.", "The band gap is indirect, from a point near k = (0, 0.26, 0.38) to Γ. The least direct gap lies at Γ. Here k is in the reciprocal axes of the conventional cell."]}, "run_times": {"relaxation_and_ground_state": ["The learned potential PET-MAD, first guess at the structure, which DFT may not use (32 atoms): 12 s on 4 vCPUs (AMD EPYC).", "r²SCAN+rVV10 single point (32 atoms, 24 k-points, spin-polarised): 12 s on 16 vCPUs (AMD EPYC).", "r²SCAN+rVV10 relaxation, 2 runs (32 atoms): 22 s (120 k-points, 2 steps) and 23 s (24 k-points, 10 steps) on 16 vCPUs (AMD EPYC).", "r²SCAN+rVV10 single point with band energies, 3 runs (32 atoms, 24 k-points): from 8 s (bands at 25 k-points) to 11 s (bands at 17 k-points) on 16 vCPUs (AMD EPYC), summing to 29 s.", "Together these used 24 vCPU-minutes."]}}